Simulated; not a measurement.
{"property": "adsorption energy", "adsorbate": "HNMe2", "adsorbate_name": "dimethylamine", "adsorbate_formula": "C2H7N", "surface": "TiN(111), with a full layer of O in the places of the next N", "series": ["Adsorption of ammonia and the methylamines on TiN(111), with a full layer of O in the places of the next N, changing the number of methyl groups", "Adsorption of HNMe2 on TiN(111), changing how the surface is ended"], "definition": "The energy of the slab with one adsorbate, less those of the relaxed clean slab and the free adsorbate, so that a negative one means binding. It has no zero-point, thermal or spin–orbit term.", "method": "Plane-wave PAW DFT, with a dipole correction and Gaussian smearing of 0.2 eV, extrapolated to none. r²SCAN+rVV10 relaxed the slabs at a cutoff of 570 eV with a shifted 2×2 mesh, and their energies are single points with a shifted 3×3 mesh. rev-vdW-DF2 and vdW-DF2 each relaxed the lowest structure and its references again, with no search of its own (so a looser form may be lower in it) and with the slab scaled to its own lattice, at 510 eV (570 for vdW-DF2). The free adsorbate is in a box, at Γ with 0.01 eV of smearing, relaxed from a conformer that the learned potential OrbMol chose. The DFT code's cutoffs are the middle of a smooth edge, and its single points have its search for lower electronic states. The slab's runs have no spin.", "slab": "The slab was cut from the bulk crystal, with 7 atomic layers, of which 4 are Ti. The lowest 3 are held at the bulk's places. A held layer of O covers its back. Its cell has 48 Ti, 36 N and 24 O, and one adsorbate on one side, which is 1.08 per nm².", "search": "The learned potential PET-MAD with D3 and another learned potential proposed poses from 240 starts and 48 further moves. DFT took a few steps in 10 trials, and went on to relax 3. The search was for the whole molecule, and didn't look for its reactions, whose products may lie much lower. Starts were put in contact, so a barrier may lie between the gas and a structure here.", "known_errors": "This sort of face wasn't checked against measurements. On others r²SCAN+rVV10 mostly bound small adsorbates too strongly, with mean errors of 23% for atoms, radicals and CO on bare metals, 31% for other molecules there and 41% on bare conducting compounds. Against the RPA on its own structures, on Cu, Ru, Mo and TiN, r²SCAN+rVV10 bound molecules more strongly by 0.42 eV on average (44%, in 38 cases), and atoms and radicals by 0.45 eV (12%, in 17). rev-vdW-DF2 did so by 21% and 13%. In 70 random cases, two searches that were at least as thorough as this one differed by over 0.05 eV in five (by up to 1.2 eV, or about 50%), and in a sixth only one of them found a minimum with the molecule whole. So a lower structure is missed in a few per cent or more. In 25 cases, 1.3 to 2 times the area moved the energy by 0.02 eV on average (1%), and 0.19 at most. On ten metallic faces two more held layers moved CO's and O's energies by 0.06 eV on average (2%), and by 0.13 at most.", "notes": ["The full, ordered layer is an idealised ending."], "adsorption_energy_eV": {"r²SCAN+rVV10": -1.08, "rev-vdW-DF2": -0.96, "vdW-DF2": -1.47}, "agreement": "The 3 functionals agree on the sign. They span 0.51 eV, or 47% of r²SCAN+rVV10's value.", "in_r²SCAN+rVV10": {"geometry": {"about": "A bond here is a distance within 0.4 Å of the sum of two covalent radii, or 0.3 Å with H.", "binding": "Its N is bonded to 1 Ti of the surface. Within the slab 2 Ti–N bonds opened.", "bonds_to_the_surface": {"adsorbate N (which had bonds to 2 C and 1 H) to surface Ti (which had 3 N and 3 O among its neighbours)": {"ang": [2.18], "bond_index_ICOBI": [0.47]}}, "height_of_its_lowest_N_over_the_outermost_O_ang": 2.07, "its_most_changed_bonds_free_and_adsorbed_ang": {"C–N": [[1.452, 1.476], [1.452, 1.476]], "C–H": [[1.103, 1.093], [1.103, 1.093], [1.09, 1.087], [1.092, 1.089]]}, "angles_free_and_adsorbed_deg": {"at its bonded N": [[109.4, 109.4, 112.1], [108.6, 108.6, 111.3]]}, "largest_move_in_the_slab_but_for_H_ang": {"Ti": 0.84}, "shortest_distance_to_its_periodic_images_ang": 6.67}, "parts_of_the_energy_eV": {"straining_the_slab": 1.02, "straining_the_adsorbate": 0.04, "joining_the_two_in_those_shapes": -2.14}, "rVV10's_term_within_the_whole_eV": -0.27, "bader_charges_e": {"net_on_the_adsorbate's_atoms": 0.2, "at_its_closest_bonds_before_and_after": {"adsorbate N (which had bonds to 2 C and 1 H)": [-1.03, -1.08], "surface Ti (which had 3 N and 3 O among its neighbours)": [2.09, 2.17]}}, "dipole_of_the_free_adsorbate_debye": 0.97, "work_function_clean_and_covered_eV": [5.64, 3.84], "d_band_centre_of_the_clean_site_from_the_fermi_level_eV": {"Ti": 0.69}, "other_relaxed_structures": [{"binding": "No atom of it is within bonding distance of the surface, and it has no ordinary hydrogen bond.", "energy_from_the_same_zero_eV": -0.38}], "structure": {"about": "In Å, from the slab's nearest atom, with z along the outward normal.", "cell_ang": [[10.347, 0.0, 0.0], [-5.174, 8.961, 0.0], [0.0, 0.0, 30.0]], "adsorbate": ["C 0.58 1.22 2.75", "N -0.02 0.00 2.18", "C 0.58 -1.22 2.76", "H 0.08 2.10 2.36", "H 0.51 1.20 3.85", "H 1.63 1.25 2.47", "H -1.02 0.00 2.38", "H 0.06 -2.10 2.37", "H 0.51 -1.20 3.85", "H 1.63 -1.26 2.47"], "nearest_atoms_of_the_slab": ["Ti 0.00 0.00 0.00", "O -0.92 -1.57 0.17", "O -0.92 1.57 0.17", "O 1.82 0.00 0.18", "O 1.72 -3.00 0.09", "O 1.72 2.99 0.09", "O -3.46 0.00 0.10", "Ti 0.01 3.00 -0.94", "Ti 0.01 -2.99 -0.94", "O -0.87 4.48 0.08", "O -0.88 -4.50 0.09", "Ti 2.58 -1.51 -0.93", "Ti 2.58 1.51 -0.93", "O 4.31 1.49 0.08", "O 4.32 -1.50 0.08", "N 0.86 1.49 -2.07", "N -1.73 0.00 -2.08"]}}, "as_the_other_functionals_relaxed_it": {"rev-vdW-DF2": {"lattice_longer_by_percent": 0.1, "binding": "Its N is bonded to 1 Ti of the surface. Within the slab 3 Ti–N bonds opened.", "bond_from_its_N_to_Ti_ang": 2.15}, "vdW-DF2": {"lattice_longer_by_percent": 2.5, "binding": "Its N is bonded to 1 Ti of the surface. Within the slab 3 Ti–N bonds opened.", "bond_from_its_N_to_Ti_ang": 2.18}}, "orbital_levels_from_the_vacuum_eV": {"about": "An empty level within 1.2 eV of the vacuum is left out.", "r²SCAN+rVV10": {"free_adsorbate": {"highest_filled": -5.28}}}, "runs_below": "They are those on the slab with its adsorbate, and any that ran out of memory. The references' had like inputs, and are left out with their warnings. The first steps were stopped after six on purpose, which the DFT code can call a failure.", "run_times": ["relaxations with a learned potential, and not DFT (118 atoms): 26 s on one shared H100.", "search for poses with the learned potential PET-MAD-S 1.6.0 and D3 (118 atoms): 924 s on 16 vCPUs (AMD EPYC).", "r²SCAN+rVV10 first steps from several poses in the DFT code, 3 runs (118 atoms): 638 to 1,294 s each on 8 vCPUs (AMD EPYC).", "r²SCAN+rVV10 relaxation, 3 runs (118 atoms): 100 to 537 s each on 8 vCPUs (AMD EPYC).", "run in the DFT code that needed more memory, 2 runs: 558 to 823 s each on 8 vCPUs (AMD EPYC).", "r²SCAN+rVV10 single point (118 atoms): 500 s on 16 vCPUs (AMD EPYC).", "r²SCAN+rVV10 single point (118 atoms): 661 s on 8 vCPUs (AMD EPYC).", "rev-vdW-DF2 relaxation (118 atoms): 432 s on 8 vCPUs (AMD EPYC).", "rev-vdW-DF2 single point (118 atoms): 198 s on 8 vCPUs (AMD EPYC).", "vdW-DF2 relaxation (118 atoms): 401 s on 8 vCPUs (AMD EPYC).", "vdW-DF2 single point (118 atoms): 192 s on 8 vCPUs (AMD EPYC)."]}